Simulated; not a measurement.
{"defect": "Y in place of Al", "place": "0.2 Å into the amorphous InGa₃Zn₂O₈ from interface 1, amorphous InGa₃Zn₂O₈ under amorphous Al₂O₃", "stack": "amorphous Al₂O₃ on amorphous InGa₃Zn₂O₈", "series": ["an impurity on one Al site of amorphous Al₂O₃ (at atom Al149) in a stack of amorphous Al₂O₃ on amorphous InGa₃Zn₂O₈, by its element"], "model": "The clean cell has 270 atoms and is 11.0 × 11.0 Å in the plane. It repeats 14 Å of amorphous InGa₃Zn₂O₈ and 11 Å of amorphous Al₂O₃, with no vacuum. The periodic stack has 14 Å of amorphous InGa₃Zn₂O₈ and 11 Å of amorphous Al₂O₃, with two abrupt interfaces and no hydrogen. Both glasses were melted and quenched together, with walls to keep their cations from mixing, on the learned potential NEP89, and then annealed on the learned potential PET-MAD, while a restraint kept the layers from polarising along the normal. This one was chosen from 8 that r²SCAN relaxed, by their energies, gaps, built-in fields and odd coordinations. It was quenched as InGaZnO₄, and Ga then replaced half of the In, evenly in depth and on the sites with fewer neighbours. r²SCAN aged it by keeping whichever of 1022 local disturbances lowered it, and relaxed its atoms and its period at a fixed area. The glass rearranged on that replacement, with atoms moving by up to 2.2 Å, so a site may have other neighbours than in the InGaZnO₄ stack. It is one model of many possible local structures.", "method": "Plane-wave PAW DFT in our DFT code, with waves that fade out about a cutoff of 510 eV and end at 561, the one k-point (¼, ¼, ¼) and 0.01 eV of Gaussian smearing. The meta-GGA r²SCAN and the screened hybrid HSE06 each relaxed all the atoms, at a fixed lattice. The learned potential PET-MAD, which knows no charge, relaxed 46 starts near this site and proposed 15 forms. Rough neutral single points, and then the relaxed states' orbitals, suggested which charges could be stable with the Fermi level between about 0.0 and 4.5 eV on HSE06's scale below. No charge past ±4 was tried, nor past ±2 in a cell that differs from the clean one only by an O atom or an added H. r²SCAN relaxed the likeliest forms, and some that were built by rule, with the charge 0 or −1. In each charge that it held, it also relaxed any new form among the lowest two that another learned potential found from those forms and 32 or more distortions. That search had two rounds, whose starts and forms are counted together, repeats included. The second had more and other distortions, and handed up to twice as many forms to r²SCAN. HSE06 relaxed the lowest of them and further starts, with the charge 0 or −1. Each charge's lowest state was then solved again, in every functional, with a free spin and a search for lower electronic states. A charge counts only if it stays at the defect. Its periodic images are removed by this study's own solution of Komsa and Pasquarello's model, with a Gaussian charge and a fitted dipole between layers of calculated permittivity, lined up at the far atoms. As a check, HSE06 relaxed each state again in a cell of twice the area, without that search. A layer's band edges are calculated apart, in the same functional on a k-mesh, and lined up by the potential at its inner atoms. They are the bulk material's, and lack a thin layer's confinement, though a monolayer's are those of the lone sheet. A crystal's have r²SCAN's shift from spin–orbit coupling, which nothing else has, and a glass's lie in the tails of its bands. No energy has vibrations or temperature.", "known_errors": "Against 10 measured levels of dangling bonds at Si and SiC under SiO₂, HSE06 was 0.58 eV off on average (28% of the gap). That failed our check, as it did no better between like cases than predicting no change. On Si its +1/0 levels were on average 0.31 eV too low (28%), and its 0/−1 levels 0.13 eV too high (12%). On SiC those of a C adatom over a second-layer C, which may not be the measured centre, were 2.01 eV too high (62%). Against 46 measured levels of main-group defects in bulk crystals, placed in the middle of such stacks' channels, HSE06 gave a value for 43, and was 0.13 eV off on average (7% of the gap). That missed our marks, but beat predicting no change between like cases. Against 24 measured levels of transition metals placed likewise, HSE06 was 0.18 eV off on average (13% of the gap). That passed our check. Against 9 measured levels in insulators, which are less surely assigned, HSE06 gave a value for 7, and was 0.54 eV off on average (8% of the insulator's calculated gap), mostly too low. That missed our marks, but beat predicting no change between like cases. Against 36 measured valence offsets at insulators, HSE06 was 0.73 eV off on average (36% of their size), mostly too low. That missed our marks, but beat predicting no change between like cases. HSE06's isotropic hyperfine couplings were a median of 22% from 9 measured ones. That missed our marks, but beat predicting no change between like cases. A 4×4 k-mesh moved r²SCAN's formation energies of seven defects by up to 0.03 eV (about 1%) in a stack on Si that is 12 Å wide, and a Si vacancy's by 0.18 eV (about 5%) in one of 11 Å. The search for forms had one round unless the method says two, and it can miss a lower one, above all in a glass. After one round, a harder search put some charge over 0.1 eV lower in r²SCAN in 18 of 70 random defects, by 0.55 eV on average (19% of those formation energies) and up to 1.3. After two, a third round did so in 8 of 50 others, by 0.47 eV on average (23% of those formation energies) and up to 1.0. A state with fewer than two unpaired electrons had our DFT code's light search for lower electronic states, and its standard one lowered none of 180 such states. In 139 defects, VASP's r²SCAN levels on the same structures differed by 0.02 eV on average (0.8% of the first layer's HSE06 gap).", "notes": ["None of the other charges that were tried gave HSE06 a deep level in that range. This cell can't show a shallow level.", "In HSE06 the valence band of amorphous Al₂O₃ reaches into the gap of amorphous InGa₃Zn₂O₈, to 0.26 eV, so a level or a Fermi level under that lies in that band."], "conventions": "Edges, levels and orbitals count from each functional's own valence edge of amorphous InGa₃Zn₂O₈, where that layer comes nearest to the defect. A formation energy has the Fermi level there, and exchanges atoms with hcp Y and fcc Al. A solid element has its r²SCAN structure, a dense k-mesh, and no spin unless it's Cr, Mn, Fe, Co or Ni. A hybrid's energy for a metal is a doubtful zero, as the program often warned there of an unstable state, and its search lowered Co and Ni by 0.1 to 0.3 eV an atom. Atoms keep their numbers in the clean stack. The near atoms' places count from the defect's centre, with z across the layers. Each is at its periodic image nearest that, so a bond may cross the cell's edge. An IAO charge is an atom's charge in our DFT code's intrinsic atomic orbitals.", "the_site_in_the_clean_stack_in_HSE06": {"atoms": [{"atom": "Al149", "bonds_angstrom": ["O 1.750", "O 1.772", "O 1.779", "O 1.845", "O 2.184"], "iao_charge": 1.29}]}, "band_edges_eV": {"HSE06": {"amorphous InGa₃Zn₂O₈": {"valence": 0.0, "conduction": 2.86}, "amorphous Al₂O₃": {"valence": 0.26, "conduction": 5.7}}, "HISS": {"amorphous InGa₃Zn₂O₈": {"valence": 0.0, "conduction": 3.81}, "amorphous Al₂O₃": {"valence": 0.2, "conduction": 6.7}}, "TASK": {"amorphous InGa₃Zn₂O₈": {"valence": 0.0, "conduction": 2.71}, "amorphous Al₂O₃": {"valence": 0.15, "conduction": 6.27}}, "r²SCAN": {"amorphous InGa₃Zn₂O₈": {"valence": 0.0, "conduction": 1.71}, "amorphous Al₂O₃": {"valence": 0.19, "conduction": 4.57}}}, "lowest held charges as the Fermi level rises through the gap of amorphous InGa₃Zn₂O₈": {"HSE06": ["0"], "HISS": ["0"], "TASK": ["0"], "r²SCAN": ["0"]}, "charge_states": [{"charge": "0", "formation_energy_eV": {"HSE06": 0.22, "HISS": 0.17, "r²SCAN": 0.17}, "in_HSE06": {"net_spin_moment_mu_B": 0, "atoms": [{"atom": "Y271", "bonds_angstrom": {"O105": 2.109, "O204": 2.126, "O134": 2.139, "O130": 2.258, "O82": 2.399, "O117": 2.598, "O229": 2.645}, "iao_charge": 1.26}, {"atom": "Al146", "bonds_angstrom": {"O225": 1.823, "O115": 1.825, "O113": 1.838, "O133": 1.84}, "bond_angles_degrees": [80.9, 91.8, 103.9, 108.0, 111.5, 156.6], "iao_charge": 1.38, "iao_charge_in_the_clean_stack": 1.35}, {"atom": "O213", "bonds_angstrom": {"Al167": 1.771, "Al189": 1.878, "Al186": 1.917}, "bond_angles_degrees": [94.3, 113.3, 118.0], "iao_charge": -0.88, "iao_charge_in_the_clean_stack": -0.85}], "new_bonds_angstrom": {"Ga30–O130": 2.12, "O82–Y271": 2.4, "O105–Y271": 2.11, "O117–Y271": 2.6, "O130–Y271": 2.26, "O134–Al182": 2.1, "O134–Y271": 2.14, "O204–Y271": 2.13, "O229–Y271": 2.64}, "broken_bonds_angstrom": {"Al146–O213": 2.68}, "largest_move_of_a_host_atom_angstrom": {"within 5 Å": 0.63, "beyond": 0.29}, "included_correction_for_periodic_images_eV": 0.0, "near_atoms_angstrom": {"Y271": [0.0, 0.0, 0.0], "O105": [0.77, 1.85, -0.66], "O204": [1.78, -1.12, 0.26], "O134": [-1.72, 0.53, 1.16], "O130": [0.09, -0.39, -2.22], "O82": [0.97, 0.47, 2.14], "O117": [-0.56, -2.42, -0.76], "O229": [-0.47, -1.71, 1.96], "Ga8": [1.3, -2.44, -0.87], "Al172": [1.7, -1.24, 2.1], "Al171": [-1.23, -0.24, 2.79], "O112": [-2.64, 0.66, -1.46], "In31": [-1.89, -1.21, -2.17], "In40": [0.88, 1.63, -2.72], "Al179": [-3.28, 0.34, 0.17], "Al169": [0.79, 3.19, 0.41], "Ga25": [-1.56, -2.86, 0.85], "O113": [-0.63, 3.38, 1.41], "O225": [-1.26, -4.78, 0.58], "O115": [-2.61, 4.29, 2.35], "Al146": [-1.01, 5.08, 1.98], "O133": [0.64, -5.2, 2.35], "Al189": [-0.14, 3.64, 5.34], "Al186": [1.15, -5.22, 4.12], "O213": [-0.63, 5.3, 4.63], "Al167": [-1.39, -4.52, 5.71]}}, "change of HSE06's formation energy in a cell of twice the area, eV": -0.04, "higher_forms_without_the_electronic_search": {"r²SCAN": [{"eV_higher": 0.21, "net_spin_moment_mu_B": 0, "new_bonds_angstrom": {"Ga3–O103": 2.22, "Ga7–O117": 2.02, "Ga29–O104": 2.29, "Ga30–O130": 2.12, "In31–O75": 2.47, "O82–Y271": 2.4, "O105–Y271": 2.1, "O112–Y271": 2.76, "O130–Y271": 2.28, "O134–Al182": 2.15, "O134–Y271": 2.13, "O204–Y271": 2.12, "O229–Y271": 2.86}, "broken_bonds_angstrom": {"Ga6–O258": 2.75, "In31–O117": 3.27, "In40–O130": 3.27}}]}}], "to_add_to_HSE06's_formation_energies_eV": {"with Al from amorphous Al₂O₃ that is in equilibrium with the element O": -7.49}, "charges_tried_and_not_held": {"HSE06": {"−1": "an electron lay in the stack's own empty states, wholly or in part"}, "r²SCAN": {"−1": "an electron lay in the stack's own empty states, wholly or in part"}}, "agreement_of_the_functionals": {"formation_energies_of_one_sign": "1 of 1"}, "run_times": ["r²SCAN relaxation in our DFT code, 7 runs (270 atoms): 85 to 393 s each on 16 vCPUs (AMD EPYC, Intel Xeon).", "search of the defect's forms with the learned potential PET-MAD, 2 runs (270 atoms): 308 to 360 s each on 16 vCPUs (AMD EPYC).", "r²SCAN single point with a search for lower states in our DFT code, 2 runs (270 atoms): 137 to 237 s each on 16 vCPUs (AMD EPYC).", "r²SCAN rough single points on the proposed forms in our DFT code, 4 runs (270 atoms): 87 to 361 s each on 16 vCPUs (AMD EPYC, Intel Xeon).", "relaxations with a learned potential, and not DFT, 2 runs (270 atoms): 10 to 19 s each on one shared H100.", "HSE06 relaxation in our DFT code, 2 runs (270 to 540 atoms): 25 to 29 s each on one H200.", "HSE06 single point with a search for lower states in our DFT code, 2 runs (270 atoms): 577 to 588 s each on 32 vCPUs (AMD EPYC).", "HSE06 relaxation in our DFT code (270 atoms): 542 s on 16 vCPUs (AMD EPYC).", "HSE06 relaxation in our DFT code (270 atoms): 815 s on 32 vCPUs (Intel Xeon).", "HISS single point with a search for lower states in our DFT code (270 atoms): 55 s on one H100.", "HISS single point with a search for lower states in our DFT code (270 atoms): 559 s on 32 vCPUs (AMD EPYC).", "TASK single point with a search for lower states in our DFT code (270 atoms): 15 s on one H100.", "TASK single point with a search for lower states in our DFT code (270 atoms): 145 s on 16 vCPUs (AMD EPYC).", "r²SCAN relaxation in our DFT code (270 atoms): 13 s on one H100.", "HSE06 relaxation in our DFT code (540 atoms): 58 s on one H100."]}